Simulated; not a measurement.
{"layers_of": "NH", "formula": "HN", "series": "Only the coverage changes.", "face": "Ni(111)", "about": "Part of a network of reactions for the thermal atomic layer deposition of Ni on itself. The slab was cut from the crystal at rev-vdW-DF2's lattice (a = 3.497 Å), and is 6.1 Å thick, with its lowest 50% of atoms held. It's a magnet in rev-vdW-DF2, with up to 0.7 μB on an atom, and the learned potentials that proposed its structures take no spin. In rev-vdW-DF2's tests of this slab with Cl, CO and an adatom, a finer k-mesh than the energies' moved an energy of adsorption by up to 0.01 eV (0.8%), a wider cell (where the site was the same) by 0.007 eV (0.4%), and more held layers by 0.01 eV (0.6%), where the percentages are of those energies' mean size. r²SCAN+rVV10 makes the clean slab a stronger magnet than rev-vdW-DF2 does (0.81 μB an atom against 0.65), and can stand apart on it: counted from CH₄ and H₂, it puts a C atom 0.48 eV higher, against at most 0.13 on the pure metals without spin.", "method": "Plane-wave PAW DFT in our DFT code. rev-vdW-DF2 made the structures and vibrations, from starts that learned potentials proposed, and r²SCAN+rVV10, optB88-vdW and RPBE are single points on those structures. optB88-vdW is close kin to rev-vdW-DF2, so their agreement shows little. RPBE has no dispersion, so it binds large fragments too weakly, to the slab and to each other. A star marks what is adsorbed. Energies are electronic, with no zero-point energy unless they say so. PET-MAD ran with D3 dispersion. The slab is Ni64, with its lowest 32 atoms held, in a cell of 0.85 nm² by 22.5 Å, with a dipole correction. Its k-mesh is 2×2 shifted for structures and 3×3 shifted for energies, which are extrapolated from a Gaussian smearing of 0.2 eV. Each energy had a search for lower electronic states. rev-vdW-DF2's also tested for a magnet, and the other methods have spin only where it found one. Each layer is the lowest that was found with every copy whole and touching the slab, and with no atom of the slab over about 1.8 Å from its site. It has to repeat with the cell, so an order that doesn't fit is missed. Copies may not come within bonding distance, of about 1.25 single bonds, except by metal, Si or B atoms, or as bare P. Nothing here tests a layer against breaking up, or against a compound of the film.", "known_errors": ["Against 9 binding energies of H, O and small molecules on Ru, Rh and Ir, derived from measurements, the mean absolute error was 0.33 eV (29% of the mean size) in rev-vdW-DF2, 0.49 (43%) in r²SCAN+rVV10, 0.33 (29%) in optB88-vdW and 0.29 (25%) in RPBE. In rev-vdW-DF2, all of them were too strong. RPBE's error is mostly that of NH₃ and two alkanes, which it binds too weakly or not at all. In rev-vdW-DF2, 7 differences between them of over 0.2 eV (0.61 on average) were 25% off, and 100% had the right sign. So rev-vdW-DF2 missed our pass mark (0.2 eV and 25%, with differences under 50% off and 85% right in sign). Trends between faces are barely tested. No measured case had a halogen, a precursor or a large ligand, or was on Mo or a compound.", "Against the 7 densest layers seen in vacuum on Ru and Rh, the mean absolute error was 0.10 of a layer (17% of the mean size) in rev-vdW-DF2, 0.14 (23%) in r²SCAN+rVV10, 0.10 (17%) in optB88-vdW and 0.08 (14%) in RPBE. Ours end where one more molecule binds by under 30 kT, partly at assumed temperatures, and Cl's and Br's were 56% and 31% too dense in rev-vdW-DF2, though slow sticking may limit the measured ones. Against 2 measured falls of binding with coverage on Ru, the mean absolute error was 0.18 eV (41% of the mean size) in rev-vdW-DF2, 0.15 (34%) in r²SCAN+rVV10, 0.18 (40%) in optB88-vdW and 0.07 (16%) in RPBE. So rev-vdW-DF2 met our pass mark (20% in the layers, and 0.2 eV and 50% in the falls). No measured case was of a large ligand, or on Mo or a compound.", "For 42 random fragments and faces, a search twice as long from another seed differed by 0.010 eV a copy on average over 216 counts (4% of their mean change with coverage), and 0.24 at worst, where no atom of the slab had moved by over 0.8 Å. Where one had, it was 0.037 eV a copy on average over 69 counts (11% of their mean change with coverage), and 0.23 at worst.", "In 54 random cases with no spin in the narrower cells, VASP's r²SCAN+rVV10 gave the changes in a copy's mean energy with coverage within 0.011 eV of this program's on average (2.4% of their mean size), and 0.05 eV at worst."], "search": "At each count the learned potential PET-MAD began 64 to 96 relaxations, of ordered and random arrangements and of changes to the lowest. Another learned potential also ranked the lowest, with short anneals. DFT relaxed up to 4 of each count, and a lower one may exist.", "reaction": "NH3(g) → NH* + H2(g)", "how_to_read": "A further copy's energy is the mean for those added since the row before. Structures have z from the clean slab's highest atom. Distances between copies leave out H. Only the last listed copy vibrates, with everything else still, and it needn't be a typical one.", "clean_face_in_rev-vdW-DF2": {"sides_Å": [[9.89, 0.0], [-4.95, 8.57]], "repeats_of_its_smallest_cell": 16, "work_function_eV": 5.33, "highest_atoms_Å": "Ni 1.24 0.71 -2.00; Ni 0.00 2.85 -2.00; Ni -1.23 5.00 -2.00; Ni -2.47 7.14 -2.00; Ni 3.71 0.71 -2.00; Ni 2.48 2.85 -2.00; Ni 1.24 4.99 -2.00; Ni 0.00 7.14 -2.00; Ni 6.18 0.71 -2.00; Ni 4.95 2.85 -2.00; Ni 3.71 4.99 -2.00; Ni 2.48 7.14 -2.00; Ni 8.66 0.71 -2.00; Ni 7.42 2.85 -2.00; Ni 6.18 4.99 -2.00; Ni 4.95 7.14 -2.00; Ni 0.00 0.00 0.00; Ni -1.23 2.14 0.00; Ni -2.47 4.28 0.00; Ni -3.71 6.42 0.00; Ni 2.47 0.00 0.00; Ni 1.24 2.14 0.00; Ni 0.00 4.28 0.00; Ni -1.23 6.42 0.00; Ni 4.95 0.00 0.00; Ni 3.71 2.14 0.00; Ni 2.47 4.28 0.00; Ni 1.24 6.42 0.00; Ni 7.42 0.00 0.00; Ni 6.18 2.14 0.00; Ni 4.95 4.28 0.00; Ni 3.71 6.42 0.00"}, "layers": [{"copies": 1, "per_nm²": 1.2, "each_further_copy_eV": {"rev-vdW-DF2": -0.25, "r²SCAN+rVV10": -0.22, "optB88-vdW": -0.26, "RPBE": 0.28, "range": "0.54 eV, 214% of their mean size (0.04 eV without RPBE)", "signs": "differ, but only by RPBE's"}, "in_rev-vdW-DF2": {"copies_by_their_bonds": {"N to 3 Ni": 1}, "bonds_to_the_slab_Å": {"N–Ni": "1.82 to 1.83"}, "mean_bader_charge_e": -0.61, "work_function_eV": 4.99, "moment_of_the_cell_μB": {"clean": 41.45, "with_it": 40.57}, "largest_move_of_a_slab_atom_Å": 0.1, "the_last_copy's_wavenumbers_cm-1": "427 435 557 669 672 3368", "structure_Å": "N 6.19 3.56 1.18; H 6.20 3.56 2.21"}}, {"copies": 4, "per_nm²": 4.7, "each_further_copy_eV": {"rev-vdW-DF2": -0.2, "r²SCAN+rVV10": -0.31, "optB88-vdW": -0.2, "RPBE": 0.37, "range": "0.68 eV, 252% of their mean size (0.11 eV without RPBE)", "signs": "differ, but only by RPBE's"}, "mean_of_all_copies_eV": {"rev-vdW-DF2": -0.21, "r²SCAN+rVV10": -0.28, "optB88-vdW": -0.21, "RPBE": 0.34}, "in_rev-vdW-DF2": {"copies_by_their_bonds": {"N to 3 Ni": 4}, "bonds_to_the_slab_Å": {"N–Ni": "1.82 to 1.83"}, "to_the_nearest_other_copy_Å": "4.95", "mean_bader_charge_e": -0.63, "work_function_eV": 3.99, "moment_of_the_cell_μB": {"clean": 41.45, "with_it": 36.64}, "largest_move_of_a_slab_atom_Å": 0.09, "the_last_copy's_wavenumbers_cm-1": "433 438 560 662 668 3367", "structure_Å": "N -1.22 7.84 1.17; H -1.22 7.84 2.20; N 1.25 3.56 1.17; H 1.25 3.56 2.20; N 6.20 3.56 1.17; H 6.20 3.56 2.20; N 3.72 7.84 1.17; H 3.73 7.84 2.20"}}, {"copies": 6, "per_nm²": 7.1, "each_further_copy_eV": {"rev-vdW-DF2": 0.37, "r²SCAN+rVV10": 0.46, "optB88-vdW": 0.36, "RPBE": 0.99, "range": "0.63 eV, 116% of their mean size (0.10 eV without RPBE)", "signs": "agree"}, "mean_of_all_copies_eV": {"rev-vdW-DF2": -0.02, "r²SCAN+rVV10": -0.04, "optB88-vdW": -0.02, "RPBE": 0.56}, "in_rev-vdW-DF2": {"copies_by_their_bonds": {"N to 3 Ni": 6}, "bonds_to_the_slab_Å": {"N–Ni": "1.80 to 1.84"}, "to_the_nearest_other_copy_Å": "2.81 to 3.59", "mean_bader_charge_e": -0.62, "work_function_eV": 3.4, "moment_of_the_cell_μB": {"clean": 41.45, "with_it": 32.42}, "largest_move_of_a_slab_atom_Å": 0.29, "the_last_copy's_wavenumbers_cm-1": "441 470 564 658 721 3345", "structure_Å": "N 1.21 0.69 1.17; H 1.22 0.70 2.20; N -1.11 3.44 1.19; H -1.00 3.43 2.22; N 3.83 3.44 1.19; H 3.94 3.43 2.22; N 2.42 5.87 1.20; H 2.44 5.98 2.22; N 6.16 0.69 1.17; H 6.17 0.69 2.20; N -2.53 5.87 1.19; H -2.51 5.98 2.22"}}, {"copies": 8, "per_nm²": 9.4, "each_further_copy_eV": {"rev-vdW-DF2": 0.43, "r²SCAN+rVV10": 0.26, "optB88-vdW": 0.43, "RPBE": 0.96, "range": "0.70 eV, 135% of their mean size (0.17 eV without RPBE)", "signs": "agree"}, "mean_of_all_copies_eV": {"rev-vdW-DF2": 0.1, "r²SCAN+rVV10": 0.04, "optB88-vdW": 0.09, "RPBE": 0.66}, "in_rev-vdW-DF2": {"copies_by_their_bonds": {"N to 3 Ni": 8}, "bonds_to_the_slab_Å": {"N–Ni": "1.81 to 1.82"}, "to_the_nearest_other_copy_Å": "3.00", "mean_bader_charge_e": -0.63, "work_function_eV": 2.93, "moment_of_the_cell_μB": {"clean": 41.45, "with_it": 33.36}, "largest_move_of_a_slab_atom_Å": 0.21, "the_last_copy's_wavenumbers_cm-1": "444 460 576 698 720 3318", "structure_Å": "N 2.62 2.77 1.25; H 2.68 2.74 2.27; N 5.09 7.06 1.25; H 5.15 7.02 2.27; N -0.09 1.48 1.24; H -0.16 1.52 2.27; N 2.38 5.77 1.24; H 2.32 5.80 2.27; N -1.33 7.91 1.24; H -1.39 7.94 2.27; N -1.09 4.91 1.25; H -1.03 4.88 2.27; N 1.38 9.20 1.25; H 1.44 9.16 2.27; N 6.09 3.62 1.24; H 6.03 3.66 2.27"}}, {"copies": 9, "per_nm²": 10.6, "mean_of_all_copies_eV": {"rev-vdW-DF2": 0.26, "r²SCAN+rVV10": 0.21, "optB88-vdW": 0.25, "RPBE": 0.84}, "in_rev-vdW-DF2": {"copies_by_their_bonds": {"N to 3 Ni": 9}, "bonds_to_the_slab_Å": {"N–Ni": "1.78 to 1.85"}, "to_the_nearest_other_copy_Å": "2.58 to 3.12", "mean_bader_charge_e": -0.62, "work_function_eV": 2.84, "moment_of_the_cell_μB": {"clean": 41.45, "with_it": 32.37}, "largest_move_of_a_slab_atom_Å": 0.95, "the_last_copy's_wavenumbers_cm-1": "459 467 606 756 768 3290", "structure_Å": "N 3.65 7.90 1.21; H 3.55 7.98 2.23; N 5.78 5.23 1.31; H 5.40 5.44 2.24; N -0.86 5.04 1.35; H -0.48 5.24 2.28; N 5.02 1.47 1.22; H 4.99 1.53 2.25; N 0.10 1.50 1.21; H 0.11 1.56 2.23; N -1.37 7.82 1.19; H -1.44 7.84 2.21; N 7.47 2.60 1.39; H 7.46 2.19 2.34; N 2.33 5.67 1.20; H 2.28 5.66 2.22; N 2.52 2.84 1.22; H 2.48 2.83 2.25"}}, {"copies": 10, "per_nm²": 11.8, "mean_of_all_copies_eV": {"rev-vdW-DF2": 0.34, "r²SCAN+rVV10": 0.31, "optB88-vdW": 0.31, "RPBE": 0.91}, "in_rev-vdW-DF2": {"copies_by_their_bonds": {"N to 3 Ni": 10}, "bonds_to_the_slab_Å": {"N–Ni": "1.78 to 1.86"}, "to_the_nearest_other_copy_Å": "2.58 to 2.97", "mean_bader_charge_e": -0.63, "work_function_eV": 3.0, "moment_of_the_cell_μB": {"clean": 41.45, "with_it": 32.53}, "largest_move_of_a_slab_atom_Å": 1.34, "the_last_copy's_wavenumbers_cm-1": "467 487 573 723 758 3293", "structure_Å": "N -2.74 7.58 1.40; H -3.19 7.92 2.26; N 0.07 1.52 1.19; H 0.08 1.58 2.22; N 2.43 5.61 1.19; H 2.38 5.56 2.22; N 5.67 5.01 1.40; H 5.14 5.23 2.26; N 2.51 2.84 1.18; H 2.51 2.83 2.21; N 3.64 7.89 1.19; H 3.58 7.93 2.22; N 4.94 1.43 1.19; H 4.91 1.44 2.21; N 7.43 2.51 1.44; H 7.45 1.97 2.32; N 0.30 7.30 1.45; H 0.78 7.56 2.32; N -0.76 4.72 1.59; H -0.20 4.40 2.40"}}, {"copies": 11, "per_nm²": 13.0, "mean_of_all_copies_eV": {"rev-vdW-DF2": 0.5, "r²SCAN+rVV10": 0.45, "optB88-vdW": 0.5, "RPBE": 1.11}, "in_rev-vdW-DF2": {"copies_by_their_bonds": {"N to 3 Ni": 11}, "bonds_to_the_slab_Å": {"N–Ni": "1.77 to 1.85"}, "to_the_nearest_other_copy_Å": "2.38 to 2.78", "mean_bader_charge_e": -0.6, "work_function_eV": 2.56, "moment_of_the_cell_μB": {"clean": 41.45, "with_it": 31.97}, "largest_move_of_a_slab_atom_Å": 1.06, "the_last_copy's_wavenumbers_cm-1": "426 478 546 693 734 3271", "structure_Å": "N -1.28 7.78 1.20; H -1.31 7.75 2.23; N 2.48 5.57 1.20; H 2.48 5.53 2.23; N 1.26 7.83 1.22; H 1.30 7.84 2.25; N 7.42 2.58 1.40; H 7.42 2.12 2.32; N 0.02 1.65 1.19; H 0.05 1.70 2.22; N 5.75 5.05 1.36; H 5.32 5.26 2.27; N 2.48 2.85 1.18; H 2.48 2.87 2.21; N -3.66 7.78 1.19; H -3.63 7.75 2.23; N 3.70 7.83 1.22; H 3.66 7.84 2.25; N 4.94 1.65 1.19; H 4.91 1.70 2.22; N -0.80 5.05 1.36; H -0.36 5.27 2.27"}}, {"copies": 12, "per_nm²": 14.2, "mean_of_all_copies_eV": {"rev-vdW-DF2": 0.65, "r²SCAN+rVV10": 0.61, "optB88-vdW": 0.66, "RPBE": 1.28}, "in_rev-vdW-DF2": {"copies_by_their_bonds": {"N to 3 Ni": 12}, "bonds_to_the_slab_Å": {"N–Ni": "1.79 to 1.84"}, "to_the_nearest_other_copy_Å": "2.41 to 2.59", "mean_bader_charge_e": -0.59, "work_function_eV": 2.43, "moment_of_the_cell_μB": {"clean": 41.45, "with_it": 31.73}, "largest_move_of_a_slab_atom_Å": 0.84, "the_last_copy's_wavenumbers_cm-1": "450 524 583 735 787 3259", "structure_Å": "N 3.72 4.64 1.34; H 3.73 4.21 2.28; N 2.13 7.28 1.34; H 1.75 7.48 2.28; N 1.55 0.88 1.34; H 1.92 1.08 2.28; N 1.42 3.46 1.15; H 1.47 3.44 2.18; N 0.13 5.74 1.18; H 0.20 5.79 2.21; N -2.59 5.78 1.19; H -2.58 5.77 2.23; N 5.11 7.04 1.62; H 5.46 6.85 2.57; N -1.20 3.44 1.18; H -1.21 3.36 2.21; N 6.11 3.54 1.18; H 6.06 3.57 2.21; N 4.89 1.46 1.15; H 4.88 1.47 2.18; N -1.24 7.93 1.18; H -1.30 7.95 2.21; N 8.36 0.93 1.34; H 8.00 1.16 2.28"}}, {"copies": 13, "per_nm²": 15.3, "mean_of_all_copies_eV": {"rev-vdW-DF2": 0.8, "r²SCAN+rVV10": 0.78, "optB88-vdW": 0.8, "RPBE": 1.41}, "in_rev-vdW-DF2": {"copies_by_their_bonds": {"N to 3 Ni": 11, "N to 4 Ni": 1, "N to 1 Ni": 1}, "bonds_to_the_slab_Å": {"N–Ni": "1.77 to 2.31"}, "to_the_nearest_other_copy_Å": "2.36 to 2.66", "mean_bader_charge_e": -0.56, "work_function_eV": 3.25, "moment_of_the_cell_μB": {"clean": 41.45, "with_it": 30.79}, "largest_move_of_a_slab_atom_Å": 1.27, "the_last_copy_is_bonded": "N to 1 Ni", "the_last_copy's_wavenumbers_cm-1": "130 232 402 546 844 3201", "structure_Å": "N 1.51 3.42 1.17; H 1.58 3.31 2.20; N -1.32 8.01 1.17; H -1.44 8.18 2.18; N 5.01 1.34 1.44; H 5.35 1.02 2.36; N -1.12 3.45 1.27; H -1.11 3.35 2.30; N 7.63 1.25 1.17; H 7.70 1.18 2.19; N -2.59 5.81 1.27; H -2.66 5.87 2.29; N 3.72 4.76 1.25; H 3.66 4.57 2.26; N 0.15 5.78 1.26; H 0.25 5.84 2.28; N 6.09 3.60 1.26; H 5.96 3.63 2.28; N 2.29 7.22 1.23; H 2.15 7.32 2.25; N 1.29 0.80 1.14; H 1.54 0.95 2.15; N 5.04 7.17 1.30; H 5.22 7.18 2.31; N 2.94 2.05 2.94; H 3.66 1.73 3.62"}}, {"copies": 14, "per_nm²": 16.5, "mean_of_all_copies_eV": {"rev-vdW-DF2": 1.07, "r²SCAN+rVV10": 0.98, "optB88-vdW": 1.09, "RPBE": 1.75}, "in_rev-vdW-DF2": {"copies_by_their_bonds": {"N to 3 Ni": 14}, "bonds_to_the_slab_Å": {"N–Ni": "1.76 to 1.83"}, "to_the_nearest_other_copy_Å": "2.34 to 2.66", "mean_bader_charge_e": -0.55, "work_function_eV": 2.09, "moment_of_the_cell_μB": {"clean": 41.45, "with_it": 31.74}, "largest_move_of_a_slab_atom_Å": 0.19, "the_last_copy's_wavenumbers_cm-1": "501 520 559 756 786 3233", "structure_Å": "N -2.47 5.71 1.26; H -2.47 5.71 2.29; N 0.05 5.60 1.21; H 0.06 5.59 2.24; N 2.48 2.85 1.14; H 2.48 2.85 2.17; N 0.17 1.52 1.19; H 0.20 1.54 2.22; N 7.42 1.45 1.27; H 7.42 1.42 2.30; N 2.48 5.52 1.19; H 2.48 5.48 2.23; N 6.07 3.58 1.21; H 6.06 3.58 2.24; N 3.73 7.84 1.26; H 3.71 7.85 2.30; N -1.12 3.58 1.21; H -1.10 3.58 2.24; N 4.90 5.60 1.21; H 4.90 5.59 2.24; N -1.30 7.94 1.21; H -1.31 7.96 2.24; N -3.64 7.94 1.21; H -3.63 7.95 2.24; N 1.22 7.84 1.27; H 1.24 7.85 2.30; N 4.78 1.52 1.20; H 4.75 1.54 2.23"}}], "denser_layers": "The search stopped once further copies bound over 3.5 eV more weakly than a lone one on PET-MAD. Beyond 13 in the cell further copies bind over 3.5 eV more weakly than a lone one in rev-vdW-DF2, so those rows are forced packings. A real layer may saturate well before that, or take up more by rebuilding the face further.", "unevenness": "In rev-vdW-DF2 these counts lie above patches of a thinner and a denser layer: 9 (0.22 eV a cell). Either the copies gather into islands, or the denser layer rebuilds the face, or the cell or the search missed a lower arrangement.", "lower_structures": ["In rev-vdW-DF2, with 13 in the cell, a start in which two copies came within bonding distance ended 1.62 eV a cell lower, so that layer is at best metastable."], "whether_the_methods_agree_on_further_copies": {"margin_eV": 0.05, "on_each_member's_sign": {"agree": 2, "disagree": 2}, "on_each_pair's_order": {"agree": 4, "disagree": 2}}, "doubts": ["Some of these results are doubtful; see the notes after them."], "notes_on_the_results": {"doubts": ["The layer of 6 changes the cell's moment by -9.0 μB in rev-vdW-DF2, but by -4.6 in r²SCAN+rVV10, so their magnetic states may differ.", "The layer of 13 changes the cell's moment by -10.7 μB in rev-vdW-DF2, but by -13.2 in r²SCAN+rVV10, so their magnetic states may differ.", "With 9, 10, 11, 12, 13 in the cell, atoms of the slab move by up to 1.3 Å, which the listed structures don't show. So those energies include a lifting of atoms or a rebuilding of the face, which wasn't searched for itself. They can lie several eV a cell above the lowest, so no further copy's energy is listed between such a row and the next."]}, "run_times": ["a search for a fragment's layers with the learned potential PET-MAD (92 atoms): 1,509 s on 16 vCPUs (AMD EPYC).", "anneals by molecular dynamics, and relaxations with a learned potential, and not DFT, 10 runs (66 to 92 atoms): 96 to 175 s each on one shared H100.", "relaxations with a learned potential, and not DFT, 10 runs (66 to 92 atoms): 1 to 2 s each on one shared H100.", "rev-vdW-DF2 relaxation of a slab in our DFT code, 37 runs (64 to 92 atoms): 78 to 868 s each on 16 vCPUs (AMD EPYC, Intel Xeon).", "rev-vdW-DF2 single point on a slab in our DFT code, with a search for lower electronic states, 12 runs (64 to 92 atoms): 131 to 377 s each on 16 vCPUs (AMD EPYC, Intel Xeon).", "r²SCAN+rVV10 single point on a slab in our DFT code, with a search for lower electronic states, 11 runs (64 to 92 atoms): 362 to 2,154 s each on 16 vCPUs (AMD EPYC, Intel Xeon).", "optB88-vdW single point on a slab in our DFT code, with a search for lower electronic states, 11 runs (64 to 92 atoms): 158 to 734 s each on 16 vCPUs (AMD EPYC, Intel Xeon).", "RPBE single point on a slab in our DFT code, with a search for lower electronic states, 11 runs (64 to 92 atoms): 113 to 718 s each on 16 vCPUs (AMD EPYC, Intel Xeon).", "rev-vdW-DF2 force constants of an adsorbate by finite differences in our DFT code, 10 runs (66 to 92 atoms): 210 to 688 s each on 16 vCPUs (AMD EPYC, Intel Xeon)."]}